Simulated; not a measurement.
{"formula": "AgHf2TeO8", "space_group": "Cmmm", "property": "lattice thermal conductivity", "of": {"temperature_K": 300}, "method": {"name": "the phonons' Boltzmann equation with three-phonon, four-phonon and isotope scattering but none by spins, and wave-like tunnelling between branches, on forces from r²SCAN", "program": "The DFT code, phono3py 4.13 and FourPhonon 1.3, with our own scripts for the force constants", "known_error": "In our test of r²SCAN near 300 K on 44 crystals that are bonded in three dimensions, it lay typically 13% above single crystals' measured values and 50% above polycrystals', and one in ten was off by a factor of 2. None of those was a metal or a magnet, or held hydrogen."}, "notes": ["The conductivity is a mean over directions, for the perfect lattice as it is at 0 K, whether or not that survives to this temperature.", "The force constants were fitted to the forces in 58 randomly displaced supercells, with Born charges found by perturbation theory with PBEsol+U, on the crystal as relaxed in that, with a U of 5 eV on Ag.", "The strongest bonds set the cubic forces' share, which says little of a loosely held atom.", "The carriers' medians are weighted by the heat that each mode carries, and that of the free path needn't be the product of the other two. These medians follow whichever modes still carry the heat, so more scattering can raise them.", "Branches are counted from the lowest at each wavevector.", "The phonons' mesh has 686 wavevectors, and a listed mode's share of the heat is that of all its equivalent wavevectors together. The modes nearest Γ also stand for the longer waves that the mesh misses, so their shares, and those of the lowest frequencies, depend on the mesh.", "Tunnelling between branches is in the conductivity, and is left out of the shares of the heat and of the medians.", "The crystal is taken as perfectly ordered, and any mixing of its elements on one kind of site, as in a solid solution, would usually lower the conductivity, and greatly if their masses differ widely.", "An element's sites are numbered in the order in which the structure lists them.", "The heat capacity and the diffusivity too are the vibrations' alone.", "Wavevectors q are in the reciprocal axes of the conventional cell.", "The values leave out spin–orbit coupling.", "The remaining notes are on the crystal's structure and ground state.", "r²SCAN can choose the wrong magnetic order, or give one to a crystal that really has none."], "caution": "The crystal's structure or ground state is in some doubt; see the notes after the results.", "values": {"conductivity_W_per_m_K": 13, "conductivity_by_axis_W_per_m_K": {"a": 14, "b": 13, "c": 12}, "isotopically_pure_conductivity_W_per_m_K": 13, "conductivity_in_100_nm_grains_W_per_m_K": 8.6, "conductivity_by_axis_within_one_100_nm_grain_W_per_m_K": {"a": 8.9, "b": 8.7, "c": 8.0}, "frequency_below_which_heat_is_carried_in_100_nm_grains_cm-1": {"50%": 99, "90%": 263}, "percent_of_heat_by_the_lowest_three_branches_in_100_nm_grains": 45, "lattice_thermal_diffusivity_mm2_per_s": 5.1, "isochoric_heat_capacity_MJ_per_m3_K": 2.57, "heat_carriers": {"median_free_path_nm": 42, "median_speed_km_per_s": 2.9, "median_lifetime_ps": 12, "percent_of_heat_capacity_that_carries_half_the_heat": 1.8}, "frequency_below_which_heat_is_carried_cm-1": {"50%": 73, "90%": 207}, "percent_of_heat_by_frequency_cm-1": {"0 to 50": 23, "50 to 100": 42, "100 to 150": 17, "150 to 200": 6, "200 to 250": 4, "250 to 300": 2, "over 300": 5}, "percent_of_heat_by_branch": {"1": 19, "2": 23, "3": 17, "4": 8, "5": 10, "6": 3, "7 to 36": 19}, "modes_that_carry_the_most_heat": [{"branch": 3, "at": "q = (0, 0, 1/7)", "equivalent_wavevectors": 2, "frequency_cm-1": 48, "speed_km_per_s": 6.7, "lifetime_ps": 48, "percent_of_heat": 2.5}, {"branch": 3, "at": "q = (1/7, 1/7, 0)", "equivalent_wavevectors": 4, "frequency_cm-1": 56, "speed_km_per_s": 5.3, "lifetime_ps": 35, "percent_of_heat": 2.0}, {"branch": 1, "at": "q = (1/7, 1/7, 1/7)", "equivalent_wavevectors": 8, "frequency_cm-1": 39, "speed_km_per_s": 3.1, "lifetime_ps": 55, "percent_of_heat": 1.9}, {"branch": 3, "at": "q = (1/7, 1/7, 1/7)", "equivalent_wavevectors": 8, "frequency_cm-1": 69, "speed_km_per_s": 5.3, "lifetime_ps": 19, "percent_of_heat": 1.9}, {"branch": 1, "at": "q = (1/7, 0, 0)", "equivalent_wavevectors": 2, "frequency_cm-1": 18, "speed_km_per_s": 2.4, "lifetime_ps": 280, "percent_of_heat": 1.9}, {"branch": 3, "at": "q = (1/7, 0, 1/7)", "equivalent_wavevectors": 4, "frequency_cm-1": 63, "speed_km_per_s": 5.9, "lifetime_ps": 25, "percent_of_heat": 1.7}, {"branch": 2, "at": "q = (1/7, 0, 1/7)", "equivalent_wavevectors": 4, "frequency_cm-1": 37, "speed_km_per_s": 3.5, "lifetime_ps": 64, "percent_of_heat": 1.6}, {"branch": 3, "at": "q = (1/7, 0, 0)", "equivalent_wavevectors": 2, "frequency_cm-1": 48, "speed_km_per_s": 6.5, "lifetime_ps": 32, "percent_of_heat": 1.6}], "heat_capacity_weighted_anharmonic_linewidth_percent_of_frequency": 1.4, "cubic_forces_at_classical_thermal_displacements_percent_of_harmonic": 14, "four_phonon_percent_of_heat_carrying_phonons_scattering": 5, "tunnelling_percent_of_conductivity": 3}, "structure": {"cell": {"a": 6.658, "b": 6.714, "c": 6.624}, "sites": [["Ag", "2a", 0, 0, 0], ["Hf", "4l", 0, 0.5, 0.2456], ["Te", "2d", 0, 0, 0.5], ["O", "4g", 0.3137, 0, 0], ["O", "4h", 0.292, 0, 0.5], ["O", "8n", 0, 0.1966, 0.2912]], "relaxed_in": "r²SCAN", "starting_structure": "a calculated one from the Alexandria database"}, "ground_state": {"method": "r²SCAN", "program": "dft", "energy_above_hull_meV_per_atom": 36, "magnetic_order": "antiferromagnetic"}, "notes_on_the_results": {"notes": ["The forces are those of the antiferromagnetic state that was calculated, at 0 K. Its spins then have less symmetry than the crystal, so the fit averages the force constants over their domains, and misses the harmonic forces by 1.9%. Heat that the spins carry is left out, and so is their scattering of phonons. That scattering would lower the lattice's part, above all where the spins are disordered. In our test at 300 K, MnF₂, MnO and MnTe, and NiO and Fe₂O₃ with a U, came out at 0.7 to 1.4 times their measured conductivities, but Cr₂O₃ at 3.4 times.", "The conductivity would be 5% higher without four-phonon scattering, and unchanged in the relaxation-time approximation.", "Our own correction for the longest sound waves, which phono3py's mesh samples poorly, gives 11% of the conductivity.", "The grains' walls are taken to scatter every phonon. The conductivity in grains includes 0.35 W/(m K) of tunnelling, which was calculated again with the walls' scattering added to the modes' widths. The values by axis within one grain include tunnelling.", "By the fitted force constants, the lowest optical mode at Γ is 84 cm⁻¹, moving the atoms mostly along a, with 97% of its kinetic energy on Hf; and the lowest mode of the waves that double the cell, at q = (0, 0, 1/2), is 39 cm⁻¹, moving the atoms mostly along b, with 49% of its kinetic energy on Hf, 32% on Te and 18% on O (12% on O3). Under 40 cm⁻¹ the fit can be off by tens of cm⁻¹, and can hide a weak instability. A mode can be low because its atoms are heavy, so these shares needn't show which atom is held most loosely.", "A separate calculation of its harmonic spectrum, by frozen waves, found no imaginary mode at its own wavevectors.", "The remaining notes are on the crystal's structure and ground state.", "Without a U, the gap in r²SCAN of a compound with moments on an open d shell can be several times too narrow."]}, "run_times": {"this_property": ["Drawing of randomly displaced supercells: 3 s on 4 vCPUs (AMD EPYC).", "r²SCAN single point, 62 runs (spin-polarised): from 24 s (96 atoms, 4 k-points) to 2.2 min (120 atoms, 12 k-points) on 16 vCPUs (AMD EPYC), summing to 64 min.", "PBEsol+U single point, 4 runs (24 atoms, spin-polarised): from 14 s (16 k-points, light settings) to 26 s (32 k-points) on 4 vCPUs (AMD EPYC), summing to 80 s.", "PBEsol+U single point, 2 runs (24 atoms, spin-polarised): 17 s (120 k-points) and 19 s (128 k-points) on 16 vCPUs (AMD EPYC).", "PBEsol+U search for the lowest filling of the orbitals, 2 runs (24 atoms, 12 k-points, spin-polarised, light settings): 9 to 12 s each on 4 vCPUs (AMD EPYC).", "PBEsol+U relaxation (24 atoms, 54 k-points, spin-polarised, 5 steps): 21 s on 16 vCPUs (AMD EPYC).", "PBEsol+U single point with band energies, 2 runs (24 atoms, 120 k-points, spin-polarised): 37 s (bands at 67 k-points) and 49 s (bands at 133 k-points) on 16 vCPUs (AMD EPYC).", "PBEsol+U DFPT permittivity and Born charges with their ground state (24 atoms, 80 k-points, further k-points of its own for the field's response, spin-polarised): 4.8 min on 16 vCPUs (AMD EPYC).", "phono3py and FourPhonon, phonon Boltzmann transport with three-phonon scattering and randomly sampled four-phonon processes, after a fit of force constants to given forces (12 atoms, 686 three-phonon q-points): 4.1 min on 16 vCPUs (AMD EPYC).", "Together these used 20 vCPU-hours."]}}